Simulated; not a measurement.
{"formula": "LaCoAl4", "space_group": "Cmcm", "property": "orbital make-up of the electronic states", "method": {"name": "r²SCAN, with Löwdin's projections of the states", "program": "our DFT code", "known_error": "In our tests on 61 crystals, our DFT code and VASP agreed within 0.05 eV on a centre and 1 point on a share nine times in ten, but another choice of orbitals often changes a share by 10 to 60% of itself, and typically moves a centre by 0.1 eV, or by 0.3 for an early metal's d and 0.7 for a metal's p."}, "notes": ["Our DFT code projects the states on free atoms' orbitals, made orthogonal by Löwdin's method, and our own script averages over energy, so counts and shares are approximate.", "A shell's centre is the mean energy of the middle 80% of its filled states, over all its element's atoms, and its marks are the means around their 10% and 90% points. Its count includes its share of the bonds, so a formally empty shell has one too.", "Energies are from the Fermi level, and states are counted down to −12 eV, or −17 for La 5d and Al 3p. A shell may have gaps between its marks, so its centre is a mean and needn't be a level. Weight in a distant band can pull a mark far out, and the centre too.", "Densities of states are of both spins, and are converged to about 5%, except beside narrow peaks and in dips. Those at the Fermi level are averaged over about 0.1 eV, so beside a steep edge they take in its tail.", "The rest of the states lies in shells that aren't named, such as most elements' outer s, or in no orbital, as between the atoms. Most metals' empty p shells aren't projected on, so their neighbours' counts and shares take in part of that weight.", "The d shell of La is wide enough to take in part of the neighbours' states, so its weight in the filled states and at the Fermi level can be too high.", "The f shell of La is empty in the free atom, so its count is mixed in from other states, and its weight in the filled states and at the Fermi level depends much on the projection.", "The remaining notes are on the crystal's structure and ground state.", "r²SCAN puts the magnetic metals Cr, Fe and Co too low in energy beside many of their compounds, so one that has been made can seem unstable, most of all where that element is among its competing phases."], "values": {"filled_shells": {"La 5d": {"electrons_per_atom": 2.6, "centre_eV": -2.31, "lower_mark_eV": -5.7, "upper_mark_eV": -0.5}, "La 4f": {"electrons_per_atom": 0.2, "centre_eV": -1.47, "lower_mark_eV": -4.0, "upper_mark_eV": -0.2}, "Co 3d": {"electrons_per_atom": 8.1, "centre_eV": -1.52, "lower_mark_eV": -2.9, "upper_mark_eV": -0.6}, "Al 3p": {"electrons_per_atom": 2.1, "centre_eV": -3.06, "lower_mark_eV": -7.9, "upper_mark_eV": -0.7}}, "states_at_the_fermi_level_per_eV_per_atom": 0.37, "mean_states_per_eV_per_atom_in_ranges_from_the_fermi_level": {"−1.5 to 0 eV": 0.88, "−0.3 to 0 eV": 0.4, "0 to 0.3 eV": 0.35, "0 to 1.5 eV": 0.37}, "shares_at_the_fermi_level_percent": {"Al 3p": 38, "Co 3d": 28, "La 5d": 20, "La 4f": 4, "the rest": 11}, "states_at_the_fermi_level_per_eV_per_atom_of_its_element": {"La 5d": 0.44, "La 4f": 0.079, "Co 3d": 0.62, "Al 3p": 0.21}}, "structure": {"cell": {"a": 4.12, "b": 16.066, "c": 6.652}, "sites": [["La", "4c", 0, 0.3841, 0.25], ["Co", "4c", 0, 0.726, 0.25], ["Al", "4a", 0, 0, 0], ["Al", "4c", 0, 0.5832, 0.25], ["Al", "8f", 0, 0.195, 0.0565]], "relaxed_in": "r²SCAN", "starting_structure": "a calculated one from the Alexandria database"}, "ground_state": {"method": "r²SCAN", "program": "our DFT code", "energy_above_hull_meV_per_atom": 51, "magnetic_order": "none"}, "notes_on_the_results": {"notes": ["Within 1.5 eV of the Fermi level the density of states, per eV and atom and averaged over about 0.1 eV, is highest (1.55) at −1.15 eV. It stays above half of that from −2.53 to −0.53 eV, which reaches beyond those 1.5 eV. Within 1.5 eV of the Fermi level it is lowest (0.27) at +1.05 eV.", "The remaining notes are on the crystal's structure and ground state.", "The crystal lies 51 meV per atom above another structure of this formula, a measured one (COD 1529171) in space group Pmma."]}, "run_times": {"this_property": ["Our DFT code, r²SCAN single point with density of states (12 atoms, 486 k-points, 2,890-point k-mesh for the density of states): 58 s on 16 vCPUs (Intel Xeon)."]}}